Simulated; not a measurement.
{"material": "amorphous La₀.₈Y₀.₂O₁.₀₉N₀.₂₇ on InAs", "family": "amorphous insulators on silicon, germanium and other cubic channels", "design": {"channel": "InAs", "host": "La", "guest": "Y", "share": 0.2, "nitrogen": 0.2}, "what": "one periodic stack of amorphous La₀.₈Y₀.₂O₁.₀₉N₀.₂₇ and InAs(001), with two interfaces", "formula": "In48La48Y12As40N18O75", "method": "A stack is periodic, with two abrupt interfaces on InAs(001), and has no native oxide, interlayer, hydrogen or fixed charge. Both of the channel's faces end in In. The insulator has just enough extra anions to take the electrons of the faces' cut bonds. The insulator was melted and quenched between the faces by the learned potential PET-MAD, with every mass set to 25 u, under restraints that keep the channel whole, its back bonds free of anions, the anions apart and the film unpolarised. Then r²SCAN relaxed it for up to about eight steps at one k-point, with the channel's inner planes held, and lined up the two sides by the potentials at their atoms. The insulator's edges are medians over 6 cells of the glass alone, which PET-MAD quenched and r²SCAN relaxed. They are from PBE0 with 1/ε∞ of exact exchange, in one snapshot of PET-MAD's zero-point and 300 K vibrations. The channel's edges are HSE06's at r²SCAN's lattice, with the valence edge raised as spin–orbit coupling raises r²SCAN's. The code is our DFT code, but for the channel's lattice and spin–orbit shift and the glass's ε∞, which are VASP's.", "check_against_measurements": {"summary": "This method failed its check, against internal photoemission from one group on 12 channels and photoemission from seven groups on silicon. Between channels, a change in the insulator's conduction edge over the channel's valence edge was 0.68 eV off (root mean square), where 0.5 was allowed and predicting no change gives 0.70. A change of insulator was 0.69 eV off for electrons, against 0.64, and 0.87 for holes, against 0.92. Without silica, both were about twice as far off as predicting no change. Against internal photoemission, the conduction edges of insulators other than silica lay 0.5 eV too low on silicon, on average, and 0.5 eV too high on germanium. Barriers for holes were 0.7 eV too high on average, and Al₂O₃'s and HfO₂'s on silicon 0.9 to 2.3 eV too high. Nine of the alloy channels weren't compared, SiGe among them. The channel's gap, which the barrier for electrons subtracts, is unchecked, as are the density, the permittivity and the bonds.", "properties": {}}, "caveats": ["The potential feels no long-range field, and it sets where the ions near the interface end up, and so the interface's dipole. Melting eight pairs again in r²SCAN moved their mean barriers by up to 0.7 eV, and the standard errors leave that out.", "A stack has a gap if r²SCAN gives it over 0.3 eV at its one k-point. The others are averaged in, and the mean is unsound if they are the majority.", "By our own rule, a cell is partly crystallised if its cations' strongest Bragg peak is over half a perfect crystal's. Glassy ones have 0.15 to 0.4 of it, and some lie between.", "The hybrid's gaps of these glasses can miss those of real films by about 2 eV either way. Silica's is 9.9 eV against a measured 8.9 (Afanas'ev and Stesmans, 2000)."], "this_stack": {"electron_barrier_ev": 2.032, "hole_barrier_ev": 1.018, "r2scan_gap_at_one_k_point_ev": 0.528}, "mean_of_all_stacks": {"electron_barrier_ev": 2.286, "hole_barrier_ev": 0.764, "percent_with_a_gap": 70.0}, "partly_crystallised": false, "strongest_bragg_peak_of_the_cations": 0.237, "mean_atom_of_the_channel_faces": {"bonds_to_insulator_anions": 2.0, "bonds_to_insulator_cations": 0.0, "bonds_along_the_face": 0.0, "share_with_under_four_bonds": 0.125}, "largest_force_left_ev_angstrom": 0.408, "quench_ps": 13.8, "structure_from_learned_potential": {"lattice_angstrom": [[12.219, 0.0, 0.0], [0.0, 12.219, 0.0], [0.0, 0.0, 35.485]], "sites_fractional": [["In", 0.9785, 0.9655, 0.4398], ["In", 0.2876, 0.2853, 0.4302], ["In", 0.0381, 0.5728, 0.4391], ["In", 0.2482, 0.7612, 0.4283], ["In", 0.4889, 0.9748, 0.4468], ["In", 0.7453, 0.2163, 0.4255], ["In", 0.5138, 0.5134, 0.4269], ["In", 0.7002, 0.7325, 0.423], ["As", 0.1241, 0.393, 0.3964], ["As", 0.381, 0.1188, 0.3944], ["As", 0.1215, 0.8852, 0.3881], ["As", 0.377, 0.6323, 0.387], ["As", 0.6403, 0.3744, 0.3888], ["As", 0.8901, 0.1104, 0.3879], ["As", 0.6087, 0.8898, 0.3864], ["As", 0.8786, 0.6372, 0.392], ["In", 0.0059, 0.256, 0.3471], ["In", 0.2532, 0.0056, 0.3458], ["In", 0.0039, 0.7559, 0.3444], ["In", 0.2494, 0.5005, 0.3456], ["In", 0.5006, 0.2476, 0.3466], ["In", 0.7522, 0.002, 0.3439], ["In", 0.5001, 0.7529, 0.3427], ["In", 0.7598, 0.5039, 0.3447], ["As", 0.125, 0.125, 0.3013], ["As", 0.375, 0.375, 0.3013], ["As", 0.125, 0.625, 0.3013], ["As", 0.375, 0.875, 0.3013], ["As", 0.625, 0.125, 0.3013], ["As", 0.875, 0.375, 0.3013], ["As", 0.625, 0.625, 0.3013], ["As", 0.875, 0.875, 0.3013], ["In", 0.0, 0.0, 0.2582], ["In", 0.25, 0.25, 0.2582], ["In", 0.0, 0.5, 0.2582], ["In", 0.25, 0.75, 0.2582], ["In", 0.5, 0.0, 0.2582], ["In", 0.75, 0.25, 0.2582], ["In", 0.5, 0.5, 0.2582], ["In", 0.75, 0.75, 0.2582], ["As", 0.125, 0.375, 0.2152], ["As", 0.375, 0.125, 0.2152], ["As", 0.125, 0.875, 0.2152], ["As", 0.375, 0.625, 0.2152], ["As", 0.625, 0.375, 0.2152], ["As", 0.875, 0.125, 0.2152], ["As", 0.625, 0.875, 0.2152], ["As", 0.875, 0.625, 0.2152], ["In", 0.0, 0.25, 0.1722], ["In", 0.25, 0.0, 0.1722], ["In", 0.0, 0.75, 0.1722], ["In", 0.25, 0.5, 0.1722], ["In", 0.5, 0.25, 0.1722], ["In", 0.75, 0.0, 0.1722], ["In", 0.5, 0.75, 0.1722], ["In", 0.75, 0.5, 0.1722], ["As", 0.125, 0.125, 0.1291], ["As", 0.375, 0.375, 0.1291], ["As", 0.125, 0.625, 0.1291], ["As", 0.375, 0.875, 0.1291], ["As", 0.625, 0.125, 0.1291], ["As", 0.875, 0.375, 0.1291], ["As", 0.625, 0.625, 0.1291], ["As", 0.875, 0.875, 0.1291], ["In", 0.9958, 0.0053, 0.0875], ["In", 0.249, 0.2527, 0.0852], ["In", 0.003, 0.4968, 0.0858], ["In", 0.26, 0.7419, 0.0866], ["In", 0.5094, 0.9935, 0.0841], ["In", 0.7618, 0.2371, 0.087], ["In", 0.5026, 0.4985, 0.0868], ["In", 0.7526, 0.7467, 0.0849], ["As", 0.129, 0.3783, 0.0386], ["As", 0.3782, 0.1299, 0.0408], ["As", 0.1221, 0.8705, 0.0488], ["As", 0.3893, 0.6222, 0.0395], ["As", 0.6388, 0.3718, 0.0466], ["As", 0.8737, 0.1111, 0.0394], ["As", 0.6565, 0.888, 0.0389], ["As", 0.8776, 0.6148, 0.0403], ["In", 0.9938, 0.2471, 0.0012], ["In", 0.2595, 0.9755, 0.0082], ["In", 0.0169, 0.7408, 0.0029], ["In", 0.2349, 0.5267, 0.9972], ["In", 0.5204, 0.2526, 0.0029], ["In", 0.7947, 0.9784, 0.9785], ["In", 0.5226, 0.7652, 0.0026], ["In", 0.7781, 0.4624, 0.9989], ["O", 0.4399, 0.5161, 0.8039], ["La", 0.0008, 0.5459, 0.6772], ["La", 0.4628, 0.1131, 0.8496], ["N", 0.5199, 0.7321, 0.9413], ["La", 0.7308, 0.0084, 0.4951], ["La", 0.354, 0.4803, 0.6826], ["La", 0.7828, 0.7096, 0.9374], ["O", 0.3835, 0.6604, 0.7079], ["O", 0.6358, 0.372, 0.6007], ["N", 0.9092, 0.0618, 0.5341], ["La", 0.3394, 0.3632, 0.7789], ["O", 0.1872, 0.8975, 0.6351], ["O", 0.3973, 0.1768, 0.7891], ["O", 0.2694, 0.2439, 0.4904], ["Y", 0.5121, 0.5433, 0.9452], ["La", 0.2103, 0.8407, 0.8403], ["N", 0.6311, 0.6147, 0.4589], ["O", 0.4597, 0.2454, 0.5507], ["N", 0.1379, 0.2078, 0.7686], ["O", 0.8485, 0.7991, 0.7899], ["La", 0.246, 0.0519, 0.4909], ["O", 0.0669, 0.9259, 0.8773], ["La", 0.065, 0.7524, 0.6151], ["N", 0.1665, 0.6554, 0.4693], ["La", 0.2949, 0.7601, 0.9462], ["La", 0.9248, 0.3779, 0.7504], ["Y", 0.3344, 0.5741, 0.8542], ["La", 0.5544, 0.1796, 0.7508], ["O", 0.6577, 0.0994, 0.547], ["O", 0.3342, 0.8774, 0.4638], ["O", 0.4411, 0.068, 0.496], ["O", 0.9068, 0.6286, 0.8993], ["N", 0.3482, 0.0016, 0.7153], ["O", 0.747, 0.8309, 0.8886], ["Y", 0.1398, 0.5794, 0.7647], ["O", 0.2284, 0.735, 0.7756], ["Y", 0.4886, 0.7679, 0.6002], ["O", 0.1732, 0.1755, 0.6369], ["O", 0.8454, 0.2032, 0.756], ["O", 0.0596, 0.1816, 0.8686], ["O", 0.7926, 0.4883, 0.7255], ["O", 0.082, 0.0929, 0.4648], ["La", 0.562, 0.7887, 0.8777], ["O", 0.8653, 0.3391, 0.9694], ["La", 0.5891, 0.9615, 0.6679], ["O", 0.8644, 0.0432, 0.8173], ["Y", 0.479, 0.0581, 0.5594], ["N", 0.6069, 0.6577, 0.5619], ["La", 0.7743, 0.7175, 0.5855], ["O", 0.1355, 0.9216, 0.5338], ["O", 0.3592, 0.3846, 0.6184], ["La", 0.0045, 0.3098, 0.6149], ["O", 0.3992, 0.6281, 0.5139], ["O", 0.637, 0.4022, 0.5186], ["La", 0.7684, 0.6452, 0.7651], ["O", 0.5871, 0.6095, 0.7438], ["O", 0.7476, 0.3837, 0.869], ["Y", 0.9853, 0.0907, 0.7739], ["La", 0.7951, 0.0239, 0.59], ["La", 0.5248, 0.4912, 0.5688], ["O", 0.1877, 0.6822, 0.5707], ["O", 0.7781, 0.0009, 0.6553], ["N", 0.0842, 0.509, 0.6205], ["N", 0.1425, 0.6585, 0.9729], ["O", 0.3196, 0.5086, 0.9446], ["O", 0.7167, 0.7894, 0.7146], ["La", 0.7641, 0.467, 0.4758], ["Y", 0.6175, 0.4284, 0.7261], ["N", 0.2263, 0.6961, 0.8862], ["O", 0.3064, 0.3271, 0.851], ["La", 0.1178, 0.3235, 0.8316], ["O", 0.4421, 0.8593, 0.5508], ["O", 0.9539, 0.7043, 0.556], ["La", 0.1733, 0.0706, 0.9045], ["N", 0.0737, 0.7255, 0.6991], ["Y", 0.5522, 0.7258, 0.5068], ["La", 0.0854, 0.59, 0.9128], ["La", 0.0262, 0.5357, 0.5444], ["O", 0.6929, 0.5317, 0.9534], ["La", 0.8185, 0.1669, 0.6888], ["La", 0.4301, 0.6847, 0.7735], ["La", 0.099, 0.0406, 0.5868], ["O", 0.7044, 0.5784, 0.8241], ["O", 0.909, 0.3864, 0.559], ["N", 0.4321, 0.3449, 0.7198], ["La", 0.5715, 0.6789, 0.6826], ["O", 0.5435, 0.2772, 0.8747], ["O", 0.6513, 0.0417, 0.7223], ["La", 0.4679, 0.0126, 0.9478], ["Y", 0.5897, 0.4442, 0.8375], ["La", 0.5074, 0.2524, 0.4883], ["La", 0.7475, 0.9506, 0.7703], ["La", 0.8736, 0.5142, 0.847], ["La", 0.3176, 0.0384, 0.642], ["O", 0.6233, 0.0904, 0.8061], ["La", 0.258, 0.797, 0.694], ["O", 0.8025, 0.1544, 0.8889], ["O", 0.6029, 0.8766, 0.4778], ["N", 0.9794, 0.3135, 0.6852], ["O", 0.6571, 0.2683, 0.6949], ["O", 0.9226, 0.3446, 0.8158], ["La", 0.8627, 0.846, 0.6784], ["N", 0.1822, 0.4546, 0.7212], ["N", 0.4136, 0.3934, 0.4534], ["Y", 0.254, 0.0701, 0.7826], ["O", 0.3977, 0.8793, 0.9934], ["O", 0.2487, 0.9509, 0.9488], ["O", 0.9001, 0.82, 0.9694], ["O", 0.6515, 0.8029, 0.6298], ["N", 0.9176, 0.9654, 0.7323], ["La", 0.0176, 0.8171, 0.7602], ["O", 0.6256, 0.3389, 0.7856], ["O", 0.2873, 0.0182, 0.8415], ["O", 0.591, 0.1471, 0.9628], ["La", 0.1569, 0.266, 0.7022], ["O", 0.2192, 0.4499, 0.5453], ["O", 0.4102, 0.6156, 0.6145], ["La", 0.7446, 0.2867, 0.5591], ["N", 0.5003, 0.0888, 0.6264], ["O", 0.9559, 0.9047, 0.5978], ["O", 0.6273, 0.1221, 0.4538], ["N", 0.3629, 0.9377, 0.7409], ["Y", 0.9562, 0.8766, 0.5305], ["O", 0.4134, 0.7362, 0.8358], ["O", 0.093, 0.2151, 0.5598], ["O", 0.8458, 0.1993, 0.6151], ["O", 0.4307, 0.848, 0.6558], ["La", 0.5312, 0.2856, 0.6444], ["O", 0.1127, 0.9581, 0.7874], ["La", 0.987, 0.2099, 0.5034], ["La", 0.2714, 0.782, 0.5243], ["O", 0.5545, 0.4991, 0.6728], ["La", 0.8818, 0.9681, 0.8764], ["O", 0.9484, 0.5051, 0.4846], ["O", 0.8929, 0.6834, 0.6416], ["O", 0.2949, 0.0716, 0.5713], ["O", 0.512, 0.3597, 0.9554], ["Y", 0.2546, 0.5365, 0.5978], ["La", 0.37, 0.3305, 0.9103], ["La", 0.7662, 0.2186, 0.824], ["O", 0.3627, 0.1411, 0.9135], ["O", 0.9642, 0.5686, 0.7789], ["O", 0.2096, 0.4997, 0.8128], ["O", 0.5096, 0.9601, 0.8879], ["La", 0.6722, 0.2812, 0.9225], ["O", 0.8073, 0.2745, 0.4788], ["O", 0.0385, 0.4252, 0.883], ["La", 0.2864, 0.5012, 0.4866], ["La", 0.2798, 0.2688, 0.5673], ["La", 0.9477, 0.2732, 0.9096], ["O", 0.4835, 0.5149, 0.8854], ["O", 0.0638, 0.1865, 0.9509], ["O", 0.7758, 0.8664, 0.5429]]}, "structure_after_r2scan": {"lattice_angstrom": [[12.219, 0.0, 0.0], [0.0, 12.219, 0.0], [0.0, 0.0, 35.485]], "sites_fractional": [["In", 0.9659, 0.9642, 0.4406], ["In", 0.2784, 0.285, 0.427], ["In", 0.0211, 0.5751, 0.4362], ["In", 0.2371, 0.7591, 0.4265], ["In", 0.4766, 0.9722, 0.4446], ["In", 0.728, 0.2141, 0.424], ["In", 0.5008, 0.515, 0.4276], ["In", 0.6735, 0.7447, 0.429], ["As", 0.1148, 0.394, 0.3945], ["As", 0.3747, 0.1194, 0.3927], ["As", 0.1131, 0.8875, 0.3874], ["As", 0.3707, 0.6344, 0.3857], ["As", 0.632, 0.3788, 0.3883], ["As", 0.8811, 0.1118, 0.3887], ["As", 0.5999, 0.892, 0.3841], ["As", 0.8626, 0.6487, 0.392], ["In", 0.0014, 0.2529, 0.3475], ["In", 0.2496, 0.0024, 0.3456], ["In", 0.9996, 0.753, 0.3449], ["In", 0.2464, 0.4986, 0.3456], ["In", 0.4985, 0.2467, 0.3464], ["In", 0.7504, 0.9997, 0.344], ["In", 0.4981, 0.7504, 0.342], ["In", 0.7599, 0.5056, 0.3457], ["As", 0.125, 0.125, 0.3013], ["As", 0.375, 0.375, 0.3013], ["As", 0.125, 0.625, 0.3013], ["As", 0.375, 0.875, 0.3013], ["As", 0.625, 0.125, 0.3013], ["As", 0.875, 0.375, 0.3013], ["As", 0.625, 0.625, 0.3013], ["As", 0.875, 0.875, 0.3013], ["In", 0.0, 0.0, 0.2582], ["In", 0.25, 0.25, 0.2582], ["In", 0.0, 0.5, 0.2582], ["In", 0.25, 0.75, 0.2582], ["In", 0.5, 0.0, 0.2582], ["In", 0.75, 0.25, 0.2582], ["In", 0.5, 0.5, 0.2582], ["In", 0.75, 0.75, 0.2582], ["As", 0.125, 0.375, 0.2152], ["As", 0.375, 0.125, 0.2152], ["As", 0.125, 0.875, 0.2152], ["As", 0.375, 0.625, 0.2152], ["As", 0.625, 0.375, 0.2152], ["As", 0.875, 0.125, 0.2152], ["As", 0.625, 0.875, 0.2152], ["As", 0.875, 0.625, 0.2152], ["In", 0.0, 0.25, 0.1722], ["In", 0.25, 0.0, 0.1722], ["In", 0.0, 0.75, 0.1722], ["In", 0.25, 0.5, 0.1722], ["In", 0.5, 0.25, 0.1722], ["In", 0.75, 0.0, 0.1722], ["In", 0.5, 0.75, 0.1722], ["In", 0.75, 0.5, 0.1722], ["As", 0.125, 0.125, 0.1291], ["As", 0.375, 0.375, 0.1291], ["As", 0.125, 0.625, 0.1291], ["As", 0.375, 0.875, 0.1291], ["As", 0.625, 0.125, 0.1291], ["As", 0.875, 0.375, 0.1291], ["As", 0.625, 0.625, 0.1291], ["As", 0.875, 0.875, 0.1291], ["In", 0.9962, 0.0045, 0.0867], ["In", 0.249, 0.2523, 0.0849], ["In", 0.0042, 0.4945, 0.0852], ["In", 0.2586, 0.7433, 0.0861], ["In", 0.5082, 0.9933, 0.0833], ["In", 0.7616, 0.2375, 0.0866], ["In", 0.5038, 0.4969, 0.0859], ["In", 0.7508, 0.7483, 0.0843], ["As", 0.1289, 0.3755, 0.038], ["As", 0.3743, 0.1268, 0.0405], ["As", 0.1212, 0.8697, 0.0476], ["As", 0.3884, 0.624, 0.0403], ["As", 0.6378, 0.3679, 0.0455], ["As", 0.8694, 0.1079, 0.0394], ["As", 0.657, 0.8918, 0.0393], ["As", 0.8756, 0.6124, 0.0411], ["In", 0.9941, 0.2404, 0.0008], ["In", 0.2585, 0.9734, 0.0058], ["In", 0.0146, 0.7369, 0.0027], ["In", 0.2346, 0.5273, 0.9978], ["In", 0.5197, 0.244, 0.0024], ["In", 0.8046, 0.9743, 0.9755], ["In", 0.522, 0.7668, 0.0026], ["In", 0.7801, 0.4583, 0.9989], ["O", 0.4359, 0.495, 0.8042], ["La", 0.9542, 0.5548, 0.676], ["La", 0.4593, 0.1018, 0.847], ["N", 0.5252, 0.728, 0.9428], ["La", 0.7095, 0.0112, 0.4949], ["La", 0.3466, 0.502, 0.6773], ["La", 0.7732, 0.7039, 0.9372], ["O", 0.3748, 0.6744, 0.7063], ["O", 0.6112, 0.3758, 0.5993], ["N", 0.887, 0.0576, 0.5312], ["La", 0.3211, 0.369, 0.7699], ["O", 0.161, 0.8988, 0.6307], ["O", 0.393, 0.1896, 0.7878], ["O", 0.2659, 0.2373, 0.4862], ["Y", 0.5091, 0.5408, 0.9451], ["La", 0.2178, 0.8318, 0.836], ["N", 0.6129, 0.6145, 0.4614], ["O", 0.4391, 0.2433, 0.5486], ["N", 0.1347, 0.2253, 0.7662], ["O", 0.8443, 0.822, 0.7984], ["La", 0.2336, 0.0505, 0.4901], ["O", 0.0645, 0.9101, 0.8707], ["La", 0.042, 0.7499, 0.6112], ["N", 0.1515, 0.6537, 0.4664], ["La", 0.2934, 0.7533, 0.9452], ["La", 0.8649, 0.3772, 0.7519], ["Y", 0.3257, 0.5566, 0.8551], ["La", 0.5627, 0.2048, 0.7523], ["O", 0.6373, 0.0988, 0.5474], ["O", 0.3243, 0.8713, 0.4629], ["O", 0.4329, 0.0588, 0.4955], ["O", 0.9042, 0.6408, 0.8963], ["N", 0.2781, 0.9973, 0.7142], ["O", 0.7308, 0.8133, 0.8872], ["Y", 0.1134, 0.5855, 0.7592], ["O", 0.1999, 0.7445, 0.7716], ["Y", 0.4576, 0.7666, 0.6023], ["O", 0.1555, 0.1872, 0.6324], ["O", 0.8114, 0.1883, 0.7544], ["O", 0.0803, 0.1969, 0.8684], ["O", 0.7797, 0.5236, 0.7201], ["O", 0.0676, 0.0913, 0.4652], ["La", 0.5506, 0.7628, 0.875], ["O", 0.8712, 0.3386, 0.9699], ["La", 0.5693, 0.9767, 0.6644], ["O", 0.8631, 0.052, 0.8171], ["Y", 0.4585, 0.0609, 0.5593], ["N", 0.5744, 0.6557, 0.5641], ["La", 0.7445, 0.718, 0.5858], ["O", 0.11, 0.912, 0.5314], ["O", 0.3479, 0.3968, 0.6139], ["La", 0.9857, 0.3134, 0.6121], ["O", 0.3767, 0.6209, 0.5138], ["O", 0.6146, 0.4003, 0.5169], ["La", 0.7592, 0.6633, 0.7685], ["O", 0.5758, 0.6274, 0.747], ["O", 0.7382, 0.3886, 0.8682], ["Y", 0.9782, 0.1117, 0.7734], ["La", 0.7779, 0.0221, 0.5885], ["La", 0.498, 0.4849, 0.5641], ["O", 0.152, 0.6718, 0.5644], ["O", 0.7627, 0.0052, 0.654], ["N", 0.0537, 0.5061, 0.6185], ["N", 0.1385, 0.654, 0.9727], ["O", 0.3227, 0.5088, 0.9465], ["O", 0.7187, 0.8081, 0.7196], ["La", 0.7445, 0.4639, 0.4744], ["Y", 0.6059, 0.4543, 0.7218], ["N", 0.2263, 0.6917, 0.8871], ["O", 0.2794, 0.3834, 0.8626], ["La", 0.1104, 0.3407, 0.8294], ["O", 0.4197, 0.852, 0.5503], ["O", 0.9205, 0.6995, 0.5532], ["La", 0.1689, 0.057, 0.8995], ["N", 0.042, 0.7241, 0.7007], ["Y", 0.5255, 0.7295, 0.5094], ["La", 0.0791, 0.5916, 0.9118], ["La", 0.0011, 0.5335, 0.541], ["O", 0.6931, 0.5211, 0.9528], ["La", 0.8065, 0.1735, 0.6855], ["La", 0.3968, 0.6583, 0.7725], ["La", 0.0789, 0.037, 0.5823], ["O", 0.6935, 0.5909, 0.8258], ["O", 0.8872, 0.3818, 0.5554], ["N", 0.434, 0.3652, 0.7161], ["La", 0.5633, 0.7086, 0.6875], ["O", 0.5319, 0.2781, 0.8737], ["O", 0.6175, 0.0525, 0.7204], ["La", 0.4672, 0.0026, 0.943], ["Y", 0.5855, 0.4489, 0.8362], ["La", 0.4876, 0.2485, 0.4862], ["La", 0.7416, 0.9736, 0.7657], ["La", 0.8641, 0.5145, 0.8473], ["La", 0.2893, 0.0413, 0.6424], ["O", 0.6175, 0.0969, 0.8055], ["La", 0.2389, 0.7992, 0.6915], ["O", 0.7942, 0.1718, 0.8928], ["O", 0.594, 0.866, 0.4733], ["N", 0.9507, 0.3222, 0.6882], ["O", 0.6541, 0.2897, 0.6931], ["O", 0.9166, 0.3274, 0.814], ["La", 0.8596, 0.8564, 0.6785], ["N", 0.1899, 0.464, 0.7201], ["N", 0.3983, 0.3961, 0.4525], ["Y", 0.2485, 0.0802, 0.7786], ["O", 0.3995, 0.8819, 0.992], ["O", 0.2444, 0.9452, 0.9473], ["O", 0.8939, 0.8132, 0.9703], ["O", 0.6242, 0.8108, 0.629], ["N", 0.9119, 0.9794, 0.73], ["La", 0.0111, 0.8373, 0.7608], ["O", 0.6548, 0.3637, 0.7806], ["O", 0.2841, 0.0142, 0.8373], ["O", 0.581, 0.1433, 0.9603], ["La", 0.1317, 0.2864, 0.7006], ["O", 0.1938, 0.4408, 0.5433], ["O", 0.3523, 0.6346, 0.6189], ["La", 0.7209, 0.2864, 0.5584], ["N", 0.4719, 0.1029, 0.6266], ["O", 0.9342, 0.9018, 0.5948], ["O", 0.6086, 0.1183, 0.4506], ["N", 0.3185, 0.9367, 0.7382], ["Y", 0.93, 0.8697, 0.5282], ["O", 0.3984, 0.7333, 0.8304], ["O", 0.073, 0.2134, 0.5566], ["O", 0.8285, 0.2011, 0.6126], ["O", 0.4084, 0.8671, 0.6551], ["La", 0.5142, 0.293, 0.6455], ["O", 0.0999, 0.9798, 0.7854], ["La", 0.9644, 0.2098, 0.5022], ["La", 0.2475, 0.7762, 0.5222], ["O", 0.5457, 0.5359, 0.6706], ["La", 0.8794, 0.9139, 0.8608], ["O", 0.9316, 0.4999, 0.4803], ["O", 0.8666, 0.6906, 0.6397], ["O", 0.2733, 0.069, 0.5663], ["O", 0.505, 0.3587, 0.9572], ["Y", 0.2227, 0.5334, 0.5953], ["La", 0.3645, 0.3185, 0.9132], ["La", 0.7608, 0.2146, 0.8294], ["O", 0.3556, 0.1302, 0.9086], ["O", 0.9415, 0.5569, 0.7808], ["O", 0.2108, 0.522, 0.8045], ["O", 0.4974, 0.9411, 0.8836], ["La", 0.6681, 0.2895, 0.9225], ["O", 0.7828, 0.2686, 0.4784], ["O", 0.0194, 0.4317, 0.8806], ["La", 0.2637, 0.4956, 0.4847], ["La", 0.2606, 0.2663, 0.5687], ["La", 0.9526, 0.2671, 0.9096], ["O", 0.4925, 0.5365, 0.8843], ["O", 0.0653, 0.178, 0.9514], ["O", 0.7486, 0.8651, 0.5418]]}, "definitions": "The barrier for holes is the channel's valence edge less the insulator's, and that for electrons is the insulator's conduction edge less the channel's. By our own rule, the glass's valence edge passes over one filled level for every 20 anions, which in oxides usually puts it 0.2 to 0.7 eV under the highest, and with nitrogen can put it further. Its conduction edge passes over up to as many empty levels that are spread over fewer than ten atoms.", "run_times": ["r²SCAN and HSE06 on the channel's crystal in our DFT code (8 atoms): 52 s on 16 vCPUs (AMD EPYC).", "melt, quench and vibrations of the glass with PET-MAD, 6 runs (92 atoms): 670 to 2,050 s each on 4 vCPUs (AMD EPYC, Intel Xeon).", "r²SCAN relaxation of the glass in our DFT code, 6 runs (92 atoms): 387 to 1,083 s each on 16 vCPUs (AMD EPYC, Intel Xeon).", "levels of the glass in our DFT code, once with HSE06 and twice with dielectric-dependent PBE0, 6 runs (92 atoms): 293 to 588 s each on 16 vCPUs (AMD EPYC, Intel Xeon).", "melt and quench of the insulator on the channel with PET-MAD, 10 runs (241 atoms): 546 to 1,557 s each on 16 vCPUs (AMD EPYC, Intel Xeon).", "r²SCAN relaxation of the stack in our DFT code, 10 runs (241 atoms): 562 to 1,606 s each on 16 vCPUs (AMD EPYC, Intel Xeon)."]}